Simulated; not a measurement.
{"formula": "Na2Ni2NpTe4", "space_group": "C2/m", "property": "electric field gradients and quadrupole couplings", "method": {"name": "r²SCAN+rVV10", "program": "our DFT code", "known_error": "In our tests on 74 crystals, none a known magnet or with a U, 83 quadrupole couplings lay typically 10% from the measured ones, but small ones can be far off, and in four salts with nearly degenerate d orbitals Fe's Mössbauer splittings were mostly 1.6 to 3 times too large."}, "notes": ["The gradients are for atoms at rest. Vzz is the tensor's principal value of largest size. A coupling is the size of eQVzz/h, for the isotope's tabulated quadrupole moment Q (Stone, IAEA, INDC(NDS)-0833, 2021). A site's number counts its element's sites in the structure's order.", "Spin–orbit coupling is left out, which can move the gradients at and beside Np and Te. In our tests it moved some heavy elements' by next to nothing, and Bi's in Bi₂Se₃ by over half.", "The gradient at Ni is less sure than the known error says. In our repeats of gradients over 0.3 × 10²¹ V/m² that passed our other checks, our DFT code's and VASP's sizes differed by over a quarter at 17 of 48 sites of Ni and 12 of 44 of Ir, against 4% of all others.", "The gradients are those of the magnetic state, whose order, uneven filling of the orbitals or slight distortion can give a site a gradient or an asymmetry that the structure's symmetry forbids. Where it makes a site's atoms differ, the largest is given. An NQR line leaves out the hyperfine field of that order, which would split it.", "The remaining notes are on the crystal's structure and ground state.", "A partly filled 5f shell has several states in r²SCAN, and a calculation can end in one that is up to 0.1 eV per atom above the lowest, with another gap and another ranking of the magnetic orders. In our tests, r²SCAN's volumes for metals with moments on uranium, plutonium or americium ran from 6% too small to 15% too large.", "The ground state's moments on neptunium are the spins alone, without the orbital moments that spin–orbit coupling brings. The real moments on neptunium, and their order, may be quite different, and in many such metals they vanish.", "DFT can miss strong correlation in the 5f bands of neptunium, so the real states at the Fermi level may be quite different.", "r²SCAN+rVV10 can give a metal moments that are too large, or that the real one lacks, and can choose the wrong order."], "caution": "Some of these results are doubtful; see the notes after them.", "structure": {"cell": {"a": 15.481, "b": 4.117, "c": 8.061, "beta": 112.25}, "sites": [["Na", "4i", 0.1264, 0, 0.5506], ["Ni", "4i", 0.3029, 0, -0.0039], ["Np", "2a", 0, 0, 0], ["Te", "4i", 0.2121, 0, 0.2081], ["Te", "4i", 0.4703, 0, 0.251]], "relaxed_in": "r²SCAN+rVV10", "starting_structure": "a calculated one from the Alexandria database"}, "values": {"sites": {"Na": {"Vzz_1e21_V_per_m2": -0.15, "asymmetry": 0.64, "Vzz_axis": "towards a neighbouring Ni", "isotope": "23Na", "quadrupole_coupling_size_MHz": 0.375, "highest_NQR_line_MHz": 0.2}, "Ni": {"Vzz_1e21_V_per_m2": 4.44, "asymmetry": 0.73, "isotope": "61Ni", "quadrupole_coupling_size_MHz": 17.4, "highest_NQR_line_MHz": 9.44}, "Np": {"Vzz_1e21_V_per_m2": null}, "Te1": {"Vzz_1e21_V_per_m2": -16.9, "asymmetry": 0.63}, "Te2": {"Vzz_1e21_V_per_m2": 17.7, "asymmetry": 0.34}}}, "ground_state": {"method": "r²SCAN+rVV10", "program": "our DFT code", "energy_above_hull_meV_per_atom": 110, "magnetic_order": "ferrimagnetic", "kind_of_order_is_decided_in_this_method": false}, "notes_on_the_results": {"notes": ["In 10²¹ V/m², Vzz comes out as +6.32 (asymmetry 0.68) at Np. That isn't given as a value, since the f shell may be partly filled, and this calculation can't be relied on for which of its orbitals are filled.", "At Ni, Te1 and Te2, a coarser mesh of k-points may change the gradient by up to a quarter, or by 0.04 × 10²¹ V/m² where it is small.", "The remaining notes are on the crystal's structure and ground state.", "The magnetic order is undecided, since the lowest states are too close to rank with confidence."]}, "run_times": {"this_property": ["Our DFT code, r²SCAN+rVV10 single point with electric field gradients, 2 runs (9 atoms, spin-polarised): 4.0 min (864 k-points) and 6.2 min (1,600 k-points) on 16 vCPUs."]}}